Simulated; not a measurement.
{"material": "amorphous B₂Hf₂O₇ on InP", "family": "amorphous insulators on silicon, germanium and other cubic channels", "design": {"channel": "InP", "host": "Hf", "guest": "B", "share": 0.5, "nitrogen": 0}, "what": "one cell of amorphous B₂Hf₂O₇", "formula": "Hf20B20O70", "method": "Quenched from the melt with the learned potential PET-MAD, which also gave the vibrations, and relaxed with its cell in r²SCAN (our DFT code). The gap with vibrations is from one snapshot, so its difference from the gap at rest is noisy. A gap is at Γ. It passes over one filled level for every 20 anions, and up to as many empty ones that are spread over fewer than ten atoms. The optical permittivity is from r²SCAN in VASP.", "check_against_measurements": {"summary": "This method failed its check, against internal photoemission from one group on 12 channels and photoemission from seven groups on silicon. Between channels, a change in the insulator's conduction edge over the channel's valence edge was 0.68 eV off (root mean square), where 0.5 was allowed and predicting no change gives 0.70. A change of insulator was 0.69 eV off for electrons, against 0.64, and 0.87 for holes, against 0.92. Without silica, both were about twice as far off as predicting no change. Against internal photoemission, the conduction edges of insulators other than silica lay 0.5 eV too low on silicon, on average, and 0.5 eV too high on germanium. Barriers for holes were 0.7 eV too high on average, and Al₂O₃'s and HfO₂'s on silicon 0.9 to 2.3 eV too high. Nine of the alloy channels weren't compared, SiGe among them. The channel's gap, which the barrier for electrons subtracts, is unchecked, as are the density, the permittivity and the bonds.", "properties": {}}, "caveats": ["By our own rule, a cell is partly crystallised if its cations' strongest Bragg peak is over half a perfect crystal's. Glassy ones have 0.15 to 0.4 of it, and some lie between.", "The hybrid's gaps of these glasses can miss those of real films by about 2 eV either way. Silica's is 9.9 eV against a measured 8.9 (Afanas'ev and Stesmans, 2000)."], "quench_ps": 13.8, "partly_crystallised": false, "density_g_cm3": 5.655, "optical_permittivity_zz": 3.09, "gap_ev": {"r2scan": 4.704, "hse06": 5.845, "dielectric_dependent_pbe0": 7.363, "dielectric_dependent_pbe0_with_vibrations": 7.469}, "cations": {"B": {"anions_around": 3.05, "median_bond_angstrom": 1.376}, "Hf": {"anions_around": 6.25, "median_bond_angstrom": 2.11}}, "largest_force_left_ev_angstrom": 0.021, "structure_from_learned_potential": {"lattice_angstrom": [[11.404, 0.0, 0.0], [0.0, 11.404, 0.0], [0.0, 0.0, 11.404]], "sites_fractional": [["O", 0.0358, 0.8351, 0.2079], ["Hf", 0.2645, 0.3609, 0.2758], ["O", 0.1382, 0.7563, 0.4257], ["O", 0.4231, 0.6324, 0.2427], ["O", 0.3839, 0.6599, 0.496], ["Hf", 0.5402, 0.5624, 0.5544], ["Hf", 0.4972, 0.7814, 0.1946], ["Hf", 0.2516, 0.2018, 0.7924], ["Hf", 0.7394, 0.6626, 0.0303], ["O", 0.0392, 0.1926, 0.7382], ["B", 0.675, 0.8123, 0.5749], ["O", 0.656, 0.2174, 0.6285], ["O", 0.8597, 0.5163, 0.0133], ["O", 0.4764, 0.4917, 0.0465], ["O", 0.2191, 0.0997, 0.6327], ["O", 0.2863, 0.609, 0.8488], ["B", 0.7807, 0.4293, 0.6209], ["O", 0.3975, 0.1404, 0.1654], ["O", 0.5873, 0.5481, 0.3847], ["O", 0.6287, 0.8337, 0.6842], ["B", 0.3596, 0.3864, 0.6922], ["B", 0.8983, 0.3412, 0.4445], ["B", 0.9336, 0.7702, 0.2187], ["O", 0.7433, 0.0817, 0.1986], ["O", 0.3784, 0.9863, 0.4627], ["O", 0.9798, 0.8166, 0.8209], ["O", 0.2218, 0.503, 0.3576], ["B", 0.5011, 0.0835, 0.1548], ["O", 0.2584, 0.3874, 0.7652], ["O", 0.0021, 0.6409, 0.9259], ["Hf", 0.6714, 0.98, 0.3609], ["B", 0.6064, 0.1352, 0.5595], ["O", 0.6891, 0.3933, 0.2098], ["O", 0.784, 0.087, 0.9976], ["O", 0.6531, 0.2892, 0.8741], ["Hf", 0.5407, 0.4844, 0.2214], ["O", 0.4793, 0.4566, 0.8496], ["B", 0.9472, 0.1929, 0.8179], ["O", 0.0371, 0.8576, 0.5657], ["O", 0.322, 0.2787, 0.9531], ["B", 0.5497, 0.7689, 0.7457], ["O", 0.593, 0.7855, 0.032], ["O", 0.5157, 0.9907, 0.2347], ["O", 0.1515, 0.6842, 0.6235], ["Hf", 0.3227, 0.0238, 0.3092], ["B", 0.1642, 0.5545, 0.1211], ["B", 0.5414, 0.4886, 0.9438], ["B", 0.9722, 0.5614, 0.0101], ["O", 0.6551, 0.5254, 0.9446], ["O", 0.3896, 0.0887, 0.7986], ["O", 0.719, 0.9016, 0.5105], ["Hf", 0.7277, 0.6632, 0.3503], ["O", 0.6681, 0.0536, 0.8282], ["B", 0.7031, 0.0936, 0.0829], ["Hf", 0.0765, 0.1682, 0.3451], ["O", 0.0519, 0.5247, 0.0901], ["O", 0.0008, 0.0654, 0.4822], ["O", 0.158, 0.1289, 0.9194], ["O", 0.8163, 0.3184, 0.3571], ["O", 0.3874, 0.4837, 0.6283], ["O", 0.5314, 0.062, 0.6231], ["O", 0.8762, 0.0921, 0.8098], ["O", 0.6693, 0.457, 0.5895], ["Hf", 0.0565, 0.0391, 0.6506], ["B", 0.8587, 0.0672, 0.2426], ["O", 0.6449, 0.6402, 0.1867], ["O", 0.4308, 0.365, 0.273], ["O", 0.1482, 0.2556, 0.1801], ["O", 0.8934, 0.7573, 0.3349], ["O", 0.413, 0.2805, 0.6917], ["Hf", 0.368, 0.9949, 0.6369], ["O", 0.1324, 0.9385, 0.7694], ["B", 0.1111, 0.7612, 0.5458], ["Hf", 0.0125, 0.9004, 0.3915], ["O", 0.1939, 0.6611, 0.1669], ["O", 0.8102, 0.721, 0.8839], ["Hf", 0.2841, 0.6644, 0.3553], ["O", 0.2534, 0.1998, 0.364], ["O", 0.1509, 0.9944, 0.3437], ["O", 0.5843, 0.1077, 0.071], ["O", 0.8506, 0.9803, 0.3272], ["Hf", 0.2372, 0.1646, 0.0623], ["O", 0.6217, 0.8146, 0.3167], ["O", 0.8655, 0.7326, 0.1301], ["B", 0.9284, 0.7244, 0.8756], ["O", 0.8179, 0.5205, 0.3164], ["Hf", 0.3142, 0.6628, 0.6852], ["O", 0.8137, 0.4518, 0.7343], ["O", 0.3432, 0.8323, 0.6749], ["O", 0.5097, 0.6639, 0.7041], ["O", 0.3303, 0.8359, 0.2634], ["O", 0.6209, 0.1204, 0.4421], ["Hf", 0.7862, 0.3937, 0.8882], ["B", 0.0881, 0.8627, 0.8475], ["Hf", 0.558, 0.1807, 0.772], ["B", 0.4922, 0.8068, 0.9646], ["O", 0.0112, 0.3066, 0.4235], ["B", 0.7714, 0.0769, 0.8756], ["O", 0.9204, 0.2819, 0.89], ["O", 0.956, 0.1239, 0.2201], ["O", 0.6743, 0.6993, 0.527], ["O", 0.869, 0.3901, 0.5489], ["O", 0.3944, 0.8189, 0.0367], ["Hf", 0.2047, 0.8336, 0.1065], ["B", 0.7747, 0.4102, 0.2919], ["O", 0.248, 0.4679, 0.1062], ["O", 0.1423, 0.8381, 0.9514], ["Hf", 0.323, 0.4608, 0.9312], ["O", 0.5013, 0.8122, 0.848], ["O", 0.2289, 0.0024, 0.1333]]}, "structure_after_r2scan": {"lattice_angstrom": [[10.714, 0.192, 0.262], [0.192, 11.79, -0.012], [0.262, -0.012, 11.414]], "sites_fractional": [["O", 0.0207, 0.8402, 0.2188], ["Hf", 0.2254, 0.3673, 0.3089], ["O", 0.1138, 0.762, 0.4471], ["O", 0.4077, 0.6187, 0.2567], ["O", 0.3652, 0.6579, 0.5134], ["Hf", 0.5404, 0.5708, 0.5716], ["Hf", 0.4867, 0.7578, 0.1948], ["Hf", 0.2641, 0.2068, 0.8148], ["Hf", 0.7453, 0.6426, 0.0368], ["O", 0.0909, 0.195, 0.7312], ["B", 0.6458, 0.8224, 0.5625], ["O", 0.6762, 0.2386, 0.586], ["O", 0.8934, 0.5209, 0.9901], ["O", 0.4722, 0.4684, 0.0701], ["O", 0.2327, 0.0421, 0.5855], ["O", 0.2866, 0.6053, 0.8663], ["B", 0.8143, 0.4529, 0.6213], ["O", 0.4038, 0.1367, 0.1555], ["O", 0.5803, 0.5455, 0.3997], ["O", 0.5659, 0.8595, 0.6542], ["B", 0.3545, 0.3968, 0.7136], ["B", 0.9457, 0.359, 0.4456], ["B", 0.925, 0.7657, 0.2309], ["O", 0.7413, 0.0588, 0.1646], ["O", 0.4417, 0.967, 0.4366], ["O", 0.9511, 0.8511, 0.8451], ["O", 0.1866, 0.5157, 0.3811], ["B", 0.4991, 0.0624, 0.129], ["O", 0.2498, 0.3915, 0.7915], ["O", 0.0126, 0.6658, 0.897], ["Hf", 0.6302, 0.9728, 0.3576], ["B", 0.6234, 0.1615, 0.5163], ["O", 0.6927, 0.3808, 0.2428], ["O", 0.8, 0.0738, 0.9633], ["O", 0.6811, 0.2895, 0.8405], ["Hf", 0.5281, 0.4681, 0.2471], ["O", 0.4813, 0.4523, 0.8703], ["B", 0.9852, 0.198, 0.8077], ["O", 0.0065, 0.8722, 0.5829], ["O", 0.3147, 0.2814, 0.9706], ["B", 0.4864, 0.7929, 0.7357], ["O", 0.5832, 0.7496, 0.0294], ["O", 0.5047, 0.9702, 0.2059], ["O", 0.1288, 0.7087, 0.6505], ["Hf", 0.319, 0.0116, 0.3099], ["B", 0.1666, 0.5575, 0.1243], ["B", 0.5441, 0.4698, 0.9665], ["B", 0.0034, 0.5742, 0.9662], ["O", 0.668, 0.4962, 0.9689], ["O", 0.4029, 0.0914, 0.772], ["O", 0.7043, 0.9029, 0.4986], ["Hf", 0.7205, 0.6562, 0.3488], ["O", 0.6926, 0.0624, 0.7834], ["B", 0.7094, 0.0693, 0.0497], ["Hf", 0.0603, 0.1556, 0.3481], ["O", 0.1082, 0.53, 0.0193], ["O", 0.9726, 0.0728, 0.488], ["O", 0.1682, 0.1226, 0.9356], ["O", 0.8685, 0.3256, 0.3585], ["O", 0.38, 0.492, 0.651], ["O", 0.5374, 0.0985, 0.5847], ["O", 0.9091, 0.1064, 0.7818], ["O", 0.6954, 0.4829, 0.5986], ["Hf", 0.0599, 0.0354, 0.6459], ["B", 0.8486, 0.0495, 0.2284], ["O", 0.6373, 0.6179, 0.1915], ["O", 0.4051, 0.3666, 0.3156], ["O", 0.1279, 0.2636, 0.1951], ["O", 0.8828, 0.753, 0.3477], ["O", 0.4183, 0.2954, 0.7032], ["Hf", 0.401, 0.987, 0.6239], ["O", 0.1243, 0.9504, 0.7798], ["B", 0.0858, 0.7754, 0.5666], ["Hf", 0.9826, 0.9033, 0.4039], ["O", 0.1673, 0.6612, 0.1719], ["O", 0.7951, 0.7204, 0.8902], ["Hf", 0.2638, 0.6619, 0.3738], ["O", 0.2492, 0.1696, 0.3519], ["O", 0.1363, 0.9834, 0.3562], ["O", 0.5831, 0.0749, 0.0351], ["O", 0.8282, 0.9721, 0.317], ["Hf", 0.2305, 0.166, 0.0835], ["O", 0.6148, 0.802, 0.306], ["O", 0.8639, 0.716, 0.1442], ["B", 0.9161, 0.7454, 0.8746], ["O", 0.8278, 0.5175, 0.3183], ["Hf", 0.2978, 0.6612, 0.7047], ["O", 0.8506, 0.4613, 0.7346], ["O", 0.356, 0.8294, 0.7014], ["O", 0.4973, 0.6728, 0.7141], ["O", 0.3147, 0.8232, 0.2728], ["O", 0.6421, 0.1359, 0.4015], ["Hf", 0.8094, 0.3916, 0.8799], ["B", 0.0708, 0.8874, 0.8643], ["Hf", 0.5805, 0.194, 0.7354], ["B", 0.484, 0.7937, 0.9648], ["O", 0.0673, 0.3136, 0.431], ["B", 0.7932, 0.0788, 0.8428], ["O", 0.9534, 0.2796, 0.885], ["O", 0.9526, 0.1067, 0.2166], ["O", 0.6588, 0.7096, 0.5273], ["O", 0.9093, 0.4193, 0.5418], ["O", 0.3786, 0.8042, 0.042], ["Hf", 0.1928, 0.8369, 0.1166], ["B", 0.7931, 0.4078, 0.3043], ["O", 0.241, 0.4647, 0.1496], ["O", 0.1245, 0.8594, 0.9663], ["Hf", 0.3087, 0.4594, 0.9548], ["O", 0.5014, 0.8242, 0.8547], ["O", 0.2272, 0.0007, 0.1459]]}, "run_times": ["r²SCAN and HSE06 on the channel's crystal in our DFT code (8 atoms): 28 s on 16 vCPUs (AMD EPYC).", "melt, quench and vibrations of the glass with PET-MAD, 6 runs (110 atoms): 899 to 1,088 s each on 4 vCPUs (Intel Xeon).", "r²SCAN relaxation of the glass in our DFT code, 6 runs (110 atoms): 247 to 1,365 s each on 16 vCPUs (AMD EPYC, Intel Xeon).", "levels of the glass in our DFT code, once with HSE06 and twice with dielectric-dependent PBE0, 6 runs (110 atoms): 320 to 625 s each on 16 vCPUs (AMD EPYC, Intel Xeon).", "melt and quench of the insulator on the channel with PET-MAD, 10 runs (254 atoms): 606 to 1,537 s each on 16 vCPUs (AMD EPYC, Intel Xeon).", "r²SCAN relaxation of the stack in our DFT code, 10 runs (254 atoms): 384 to 1,019 s each on 16 vCPUs (Intel Xeon)."]}